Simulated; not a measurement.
{"formula": "MgF2", "space_group": "Pbcn", "property": "pair of antisites", "of": {"defect": "F and Mg on each other's sites", "charge": 0}, "method": {"name": "r²SCAN supercell, relaxed in a fixed cell", "program": "dft", "known_error": "It wasn't checked against measurement; in seven tests a larger cell changed it by up to 0.34 eV, and may change it by more where the two atoms aren't neighbours or leave their sites."}, "notes": ["DFT relaxed at least one pair, and any others may have been relaxed only by a learned potential (PET-OMat).", "Only the neutral defect was calculated, though in a crystal with a gap a charged one may cost less.", "The remaining notes are on the crystal's structure and ground state.", "The gap of a halide in r²SCAN is typically 25 to 35% too narrow, by our tests."], "structure": {"cell": {"a": 4.582, "b": 5.554, "c": 5.045}, "sites": [["Mg", "4c", 0, 0.1565, 0.25], ["F", "8d", 0.2297, 0.1151, 0.5822]], "relaxed_in": "r²SCAN", "starting_structure": "a calculated one from the Materials Cloud three-dimensional crystals database, as copied in the data set Massive Atomic Diversity"}, "values": {"energy_to_exchange_two_nearby_atoms_eV": null}, "ground_state": {"method": "r²SCAN", "program": "dft", "energy_above_hull_meV_per_atom": 7, "magnetic_order": "none"}, "notes_on_the_results": {"notes": ["Its energy isn't settled. No pair that was calculated stays exchanged: on relaxing, an atom goes back to its own site, or to another site of its element, or a like atom takes the site that it left.", "The remaining notes are on the crystal's structure and ground state.", "The crystal lies 7 meV per atom above another structure of this formula, one from the Materials Project in space group P4_2/mnm."]}, "run_times": {"this_property": ["The learned potential PET-OMat, relaxations of a supercell with an antisite pair, 2 runs (96 atoms): 58 s (3 defect positions) and 90 s (4 defect positions) on 16 vCPUs (Intel Xeon).", "r²SCAN relaxation in a fixed cell, 7 runs (96 atoms, 9 k-points): from 44 s (4 steps) to 5.0 min (37 steps) on 16 vCPUs (AMD EPYC), summing to 20 min.", "r²SCAN single point, 14 runs (96 atoms, 9 k-points, spin-polarised): 52 to 84 s each on 16 vCPUs (AMD EPYC), summing to 15 min.", "r²SCAN single point, 2 runs (12 atoms): 7 s (72 k-points) and 9 s (128 k-points) on 4 vCPUs (AMD EPYC).", "Together these used 10 vCPU-hours.", "Its runs, timed or not, include those on the perfect crystal."]}}